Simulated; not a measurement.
{"formula": "K2AgYBr6", "space_group": "P2_1/c", "property": "spin–orbit splittings at the band edges", "method": {"name": "r²SCAN with spin–orbit coupling", "program": "dft", "known_error": "In our tests on 11 semiconductors with no atom heavier than tellurium, r²SCAN's split-off energies were typically 5% under the measured ones (in Carrier and Wei, arXiv:cond-mat/0403409), while its gaps are usually too narrow, and its spin splittings have had only one test against measurement (Sakano et al., arXiv:1205.3005)."}, "notes": ["The bands, and so the gap, were made self-consistent with spin–orbit coupling, with no atom moved.", "The crystal has an inversion, which with time reversal keeps every level twofold, so no band's spins are split.", "Coordinates of k are in the reciprocal axes of the conventional cell.", "The remaining notes are on the crystal's structure and ground state.", "r²SCAN+rVV10 puts Cu's and Ag's filled d levels too high, so such a compound's gap is typically 1 to 2 eV too narrow, and can close."], "values": {"r²SCAN_gap_without_the_coupling_eV": 3.67, "r²SCAN_gap_with_the_coupling_eV": 3.61, "valence_top_at": "zone-boundary point k = (0, 0.5, 0.5)", "conduction_bottom_at": "zone-boundary point k = (0.5, 0.5, −0.5)", "valence_spin_splitting_meV": 0, "valence_spin_splitting_coefficient_α_eV_Å": 0, "conduction_spin_splitting_meV": 0, "conduction_spin_splitting_coefficient_α_eV_Å": 0}, "structure": {"cell": {"a": 7.346, "b": 7.932, "c": 12.826, "beta": 123.54}, "sites": [["K", "4e", 0.2121, 0.09, 0.7477], ["Ag", "2a", 0, 0, 0], ["Y", "2d", 0.5, 0, 0.5], ["Br", "4e", 0.1358, 0.1861, 0.4481], ["Br", "4e", 0.2701, 0.6975, 0.4488], ["Br", "4e", 0.3602, 0.0232, 0.2498]], "relaxed_in": "r²SCAN+rVV10", "starting_structure": "a calculated one from the Alexandria database"}, "ground_state": {"method": "r²SCAN+rVV10", "program": "dft", "energy_above_hull_meV_per_atom": 17, "magnetic_order": "none"}, "notes_on_the_results": {"notes": ["Without the coupling, neither edge is a threefold level that lies clear of the other bands, so no split-off energy is given."]}, "run_times": {"this_property": ["r²SCAN single point (20 atoms, 18 k-points): 13 s on 4 vCPUs (Intel Xeon).", "r²SCAN single point (20 atoms, 72 k-points): 19 s on 16 vCPUs (Intel Xeon).", "r²SCAN single point with band energies, 2 runs (20 atoms, 18 k-points): 20 s (bands at 54 k-points) and 22 s (bands at 45 k-points) on 16 vCPUs (Intel Xeon).", "r²SCAN+SOC single point with band energies (20 atoms, 18 k-points, with a search for the band edges over many further k-points): 37 s on 16 vCPUs (Intel Xeon).", "Together these used 27 vCPU-minutes."]}}